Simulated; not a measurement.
{"material": "amorphous SiO₂/largely crystalline HfO₂ with an oxide layer of 75% Pm and 25% Sn", "family": "dipole layers between amorphous silica and largely crystalline hafnia", "design": {"dopant": "Sn", "codopant": "Pm", "share": 75}, "added_cations_1e14_per_cm2": {"Pm": 5.44, "Sn": 1.81}, "method": "Learned potentials made this structure. NEP89 quenched the two films, and PET-MAD relaxed them, and then, with every mass set to 25 u, melted the middle of the stack at 5000 K, held it at 3200 K for 4.5 ps, cooled it to 1400 K in 9 ps and then to 100 K, and relaxed it. r²SCAN in our DFT code at 500 eV (PAW, Γ point, dipole correction) then relaxed it for up to 12 steps, towards 0.12 eV/Å. Atoms tagged 0 stayed where the potentials put them, and those tagged 2 moved as one body. The undoped stacks' and crystalline oxides' values were calculated beforehand in our DFT code, with the same PAW files. A threshold shift is the vacuum step of a blank, which is the same stack with a layer of HfO₂, less this stack's. The learned potential is poor for open 4f shells, so it melted La in place of Pm, and only the DFT relaxation tells the two apart. There Pm is trivalent, with its 4f electrons held in the core, so their levels are left out of the gap.", "check_against_measurements": "This method missed its check: for six elements, differences between mean shifts were 0.32 V off, where 0.25 was allowed and predicting no change gives 0.44. That supports a large change's direction, and not its size. The other quantities are unchecked. No measured shift was compared for Pm. No measured shift was compared for Sn.", "limits": "There is no silicon channel, gate metal or fixed charge, and the layer was put at the interface by hand. The potentials have no explicit long-range electrostatics. PET-MAD's energies favour large dipoles more than r²SCAN's do, so it probably exaggerates differences between layers. The slab's free faces can set its gap. The melt's height is fixed by an assumed volume for each oxide, which the added thickness mostly repeats.", "note": "This is one small glass. Its step scatters from glass to glass by 0.6 to 1.2 V, depending on the layer, so only the mean of many is a prediction. A state's shares are as our DFT code divides it among the atoms, and another division would give other shares.", "caution": "Some of these results are doubtful; see the notes after them.", "zero_of_the_shifts": "The blank only adds HfO₂ to HfO₂, which should shift nothing, yet its vacuum step lies 0.26 ± 0.05 V from that of the stack with no layer, for an unknown cause. So the zero of these shifts is unsure by about that much, and those from the blank were mostly more negative than the measured ones.", "threshold_shift_of_all_cells_V": {"mean": -0.425, "standard_error": 0.08, "cells": 123, "mean_from_the_stack_with_no_layer": -0.168}, "r2SCAN": {"vacuum_step_hafnia_less_silica_eV": -1.986, "slab_gap_eV": 3.416, "highest_filled_state_shares": {"O": 0.94, "Si": 0.01, "Hf": 0.03, "Pm": 0.01, "Sn": 0.0}, "lowest_empty_state_shares": {"O": 0.53, "Si": 0.0, "Hf": 0.19, "Pm": 0.02, "Sn": 0.26}, "threshold_shift_V": 0.305, "largest_force_left_eV_per_angstrom": 0.09, "dopants": {"Pm": {"effective_coordination_number": 5.12, "oxygen_bond_angstrom": 2.362, "share_of_its_oxygens_on_Si": 0.41, "share_of_its_oxygens_on_Hf": 0.7}, "Sn": {"effective_coordination_number": 5.27, "oxygen_bond_angstrom": 2.067, "share_of_its_oxygens_on_Si": 0.09, "share_of_its_oxygens_on_Hf": 1.0}}, "Si_O_Si_bridges": 42, "oxygens_on_one_Si": 12, "O_O_bonds": 0}, "structure_from_the_learned_potentials": {"cell_angstrom": [10.5, 10.5, 30.0], "elements": "O O Si O O Si O Si Si O O O Si O O O O O O O O O O Si O O O O O Si Si O Si Si O O O O Si O O O O Si Si O Si Si Si O O Si Si O Si O O O Si O O O Si O Si O O Si O O O Si O O Hf O O O Hf O Hf O O O O O O Hf O O Hf O O O O O Hf O Hf O Hf O Hf O Hf Hf O Hf Hf Hf O Hf O O Hf O O Hf O Hf O Hf O O O O O O O O Hf Hf O Hf O O O O Hf O Hf O O O Pm Pm O Pm Sn O Pm O O O Sn O Pm O O Pm O O O O O", "tags": "101110010000011110111100011001100101111000100010100000101101001000011010121221211211122112111121122211222212222121212122112212211112111222211212111111111111111111111", "positions_angstrom": [[6.854, 7.577, 11.83], [4.267, 9.809, 9.036], [3.409, 4.137, 12.927], [2.018, 0.24, 15.865], [1.185, 2.244, 11.608], [1.011, 0.326, 6.989], [6.202, 9.382, 7.116], [7.463, 0.2, 12.024], [4.406, 6.244, 7.458], [1.91, 1.123, 5.888], [3.037, 5.492, 7.848], [6.726, 3.792, 5.428], [10.164, 8.204, 6.876], [1.001, 6.491, 10.443], [3.04, 1.407, 9.988], [3.635, 3.367, 11.495], [8.466, 3.519, 11.888], [7.624, 4.59, 7.846], [2.823, 2.945, 13.931], [9.625, 2.462, 14.765], [5.775, 0.742, 18.628], [2.4, 9.589, 10.896], [8.337, 10.475, 8.106], [10.288, 6.881, 9.418], [7.386, 8.302, 9.155], [1.888, 3.827, 9.574], [8.317, 9.62, 11.18], [5.408, 3.419, 7.71], [9.9, 5.67, 8.412], [2.806, 8.823, 12.271], [5.773, 8.403, 12.808], [10.489, 1.35, 7.694], [3.357, 1.663, 6.414], [1.128, 6.298, 12.1], [8.288, 2.269, 6.775], [10.263, 5.902, 12.82], [2.318, 5.288, 12.573], [1.666, 7.765, 12.606], [7.886, 8.139, 10.668], [9.252, 4.658, 5.924], [2.946, 2.609, 7.695], [0.332, 9.541, 6.263], [4.29, 8.197, 12.182], [2.288, 4.052, 8.024], [7.985, 3.82, 6.456], [8.599, 2.178, 9.41], [7.746, 2.792, 10.674], [4.647, 9.438, 7.495], [2.847, 10.395, 9.545], [0.233, 6.815, 6.241], [1.908, 10.267, 8.213], [6.268, 4.406, 8.699], [8.918, 1.454, 8.013], [4.84, 5.424, 6.092], [8.808, 1.02, 14.739], [10.433, 8.205, 8.49], [3.33, 8.292, 15.892], [6.576, 3.814, 10.138], [7.622, 9.087, 7.77], [9.088, 7.096, 10.525], [4.16, 0.255, 6.642], [5.475, 5.844, 8.666], [2.388, 2.725, 10.662], [4.175, 7.852, 7.248], [10.364, 5.351, 6.88], [8.543, 8.26, 6.717], [1.026, 4.237, 7.023], [3.183, 9.766, 15.212], [4.436, 2.783, 16.476], [4.233, 2.712, 5.498], [6.93, 1.473, 11.218], [5.255, 3.833, 6.113], [4.172, 2.684, 19.637], [6.728, 0.752, 24.511], [6.268, 2.424, 20.104], [6.731, 4.252, 24.521], [1.477, 0.75, 24.512], [9.166, 5.202, 15.695], [2.772, 9.492, 24.143], [9.862, 10.397, 15.174], [9.785, 2.689, 19.414], [9.498, 2.5, 22.752], [0.97, 6.308, 18.287], [4.619, 10.454, 15.545], [0.174, 0.446, 20.873], [9.169, 7.752, 24.564], [6.776, 5.998, 22.56], [5.742, 8.501, 16.375], [3.813, 6.186, 18.004], [6.773, 9.502, 22.554], [2.43, 3.04, 20.594], [8.266, 1.069, 19.77], [2.423, 7.65, 19.911], [0.08, 8.037, 20.944], [6.777, 2.508, 22.558], [6.319, 5.772, 19.096], [8.659, 3.399, 16.384], [1.525, 5.996, 22.56], [2.775, 2.496, 24.146], [6.729, 7.753, 24.513], [8.964, 9.658, 20.384], [4.624, 8.85, 18.154], [8.024, 9.498, 24.138], [4.245, 9.494, 22.752], [0.111, 0.75, 23.038], [8.025, 2.498, 24.142], [9.189, 6.226, 19.79], [8.025, 5.999, 24.145], [2.773, 5.994, 24.147], [0.11, 7.749, 23.039], [3.918, 7.746, 24.57], [5.319, 9.519, 19.956], [3.923, 4.244, 24.572], [0.36, 4.112, 20.819], [5.359, 7.746, 23.042], [2.722, 4.997, 20.361], [4.247, 5.996, 22.759], [0.255, 10.044, 17.001], [1.476, 7.746, 24.515], [0.114, 4.249, 23.042], [9.685, 9.336, 18.601], [0.804, 6.153, 20.225], [9.169, 0.746, 24.563], [9.496, 9.5, 22.746], [9.615, 4.049, 18.059], [3.917, 0.741, 24.565], [1.527, 2.506, 22.559], [3.394, 10.46, 20.279], [7.154, 2.847, 17.965], [5.717, 0.772, 21.041], [7.55, 5.476, 20.586], [5.364, 4.248, 23.046], [6.988, 3.885, 15.27], [1.708, 9.542, 20.392], [7.519, 1.337, 15.668], [4.249, 2.499, 22.758], [1.523, 9.497, 22.556], [9.172, 4.247, 24.566], [5.358, 0.746, 23.04], [5.557, 4.36, 20.966], [2.406, 7.699, 17.747], [1.48, 4.249, 24.52], [8.093, 3.607, 20.411], [9.497, 5.999, 22.756], [5.318, 2.284, 14.532], [1.139, 1.539, 13.661], [4.816, 4.486, 13.61], [8.263, 5.188, 13.424], [4.405, 6.019, 19.952], [1.845, 9.716, 18.303], [9.219, 6.792, 17.391], [8.422, 0.724, 13.207], [0.61, 8.16, 16.587], [2.803, 9.877, 13.575], [7.567, 0.774, 17.728], [7.361, 9.476, 16.92], [3.563, 1.155, 17.859], [7.244, 8.947, 19.878], [9.561, 1.424, 17.519], [5.537, 4.831, 16.92], [5.082, 7.642, 20.896], [5.895, 8.026, 14.339], [6.712, 6.829, 16.62], [1.383, 2.294, 19.149], [6.137, 10.001, 12.638]]}, "structure_after_r2SCAN": {"cell_angstrom": [10.5, 10.5, 30.0], "elements": "O O Si O O Si O Si Si O O O Si O O O O O O O O O O Si O O O O O Si Si O Si Si O O O O Si O O O O Si Si O Si Si Si O O Si Si O Si O O O Si O O O Si O Si O O Si O O O Si O O Hf O O O Hf O Hf O O O O O O Hf O O Hf O O O O O Hf O Hf O Hf O Hf O Hf Hf O Hf Hf Hf O Hf O O Hf O O Hf O Hf O Hf O O O O O O O O Hf Hf O Hf O O O O Hf O Hf O O O Pm Pm O Pm Sn O Pm O O O Sn O Pm O O Pm O O O O O", "tags": "101110010000011110111100011001100101111000100010100000101101001000011010121221211211122112111121122211222212222121212122112212211112111222211212111111111111111111111", "positions_angstrom": [[6.832, 7.517, 11.76], [4.267, 9.809, 9.036], [3.514, 4.202, 12.81], [2.145, 0.42, 15.684], [1.232, 2.254, 11.608], [1.011, 0.326, 6.989], [6.202, 9.382, 7.116], [7.392, 0.187, 11.905], [4.406, 6.244, 7.458], [1.91, 1.123, 5.888], [3.037, 5.492, 7.848], [6.726, 3.792, 5.428], [10.164, 8.204, 6.876], [1.03, 6.528, 10.417], [3.065, 1.406, 9.978], [3.672, 3.428, 11.38], [8.41, 3.488, 11.884], [7.624, 4.59, 7.846], [3.012, 2.995, 13.844], [9.741, 2.557, 14.504], [5.901, 0.839, 18.312], [2.342, 9.556, 10.816], [8.337, 10.475, 8.106], [10.288, 6.881, 9.418], [7.386, 8.302, 9.155], [1.848, 3.816, 9.555], [8.32, 9.593, 11.165], [5.408, 3.419, 7.71], [9.9, 5.67, 8.412], [2.77, 8.84, 12.194], [5.726, 8.37, 12.674], [10.489, 1.35, 7.694], [3.357, 1.663, 6.414], [1.165, 6.322, 12.07], [8.288, 2.269, 6.775], [10.301, 5.888, 12.752], [2.396, 5.35, 12.532], [1.634, 7.806, 12.612], [7.894, 8.115, 10.648], [9.252, 4.658, 5.924], [2.946, 2.609, 7.695], [0.332, 9.541, 6.263], [4.232, 8.148, 12.097], [2.288, 4.052, 8.024], [7.985, 3.82, 6.456], [8.599, 2.178, 9.41], [7.711, 2.78, 10.647], [4.647, 9.438, 7.495], [2.848, 10.402, 9.527], [0.233, 6.815, 6.241], [1.908, 10.267, 8.213], [6.268, 4.406, 8.699], [8.918, 1.454, 8.013], [4.84, 5.424, 6.092], [8.899, 1.129, 14.506], [10.433, 8.205, 8.49], [3.435, 8.463, 15.629], [6.565, 3.831, 10.139], [7.622, 9.087, 7.77], [9.085, 7.064, 10.524], [4.16, 0.255, 6.642], [5.475, 5.844, 8.666], [2.405, 2.73, 10.629], [4.175, 7.852, 7.248], [10.364, 5.351, 6.88], [8.543, 8.26, 6.717], [1.026, 4.237, 7.023], [3.309, 9.95, 15.0], [4.592, 2.951, 16.331], [4.233, 2.712, 5.498], [6.856, 1.452, 11.095], [5.255, 3.833, 6.113], [4.344, 2.78, 19.321], [6.94, 0.855, 24.185], [6.434, 2.552, 19.782], [6.943, 4.354, 24.195], [1.688, 0.853, 24.186], [9.276, 5.285, 15.444], [2.984, 9.595, 23.817], [10.01, 10.539, 14.891], [9.97, 2.769, 19.147], [9.71, 2.603, 22.426], [1.137, 6.393, 17.961], [4.712, 10.687, 15.321], [0.335, 0.565, 20.545], [9.381, 7.855, 24.238], [6.988, 6.101, 22.234], [5.937, 8.531, 16.185], [3.998, 6.295, 17.632], [6.984, 9.605, 22.228], [2.628, 3.127, 20.258], [8.412, 1.184, 19.486], [2.602, 7.726, 19.597], [0.259, 8.13, 20.624], [6.989, 2.611, 22.232], [6.439, 5.846, 18.784], [8.791, 3.494, 16.142], [1.736, 6.099, 22.234], [2.986, 2.599, 23.819], [6.94, 7.856, 24.187], [9.101, 9.757, 20.095], [4.76, 8.936, 17.887], [8.236, 9.601, 23.812], [4.456, 9.597, 22.426], [0.322, 0.853, 22.712], [8.237, 2.601, 23.816], [9.334, 6.346, 19.432], [8.237, 6.102, 23.819], [2.985, 6.097, 23.821], [0.322, 7.852, 22.713], [4.13, 7.849, 24.244], [5.455, 9.647, 19.662], [4.134, 4.347, 24.246], [0.544, 4.203, 20.499], [5.57, 7.849, 22.716], [2.894, 5.096, 20.003], [4.459, 6.099, 22.433], [0.377, 10.129, 16.726], [1.688, 7.849, 24.189], [0.325, 4.352, 22.716], [9.83, 9.43, 18.331], [0.964, 6.242, 19.885], [9.381, 0.849, 24.237], [9.708, 9.603, 22.42], [9.801, 4.125, 17.791], [4.129, 0.844, 24.239], [1.739, 2.609, 22.232], [3.536, 10.584, 19.958], [7.265, 2.998, 17.73], [5.888, 0.888, 20.724], [7.709, 5.592, 20.249], [5.576, 4.351, 22.72], [7.09, 4.023, 15.059], [1.862, 9.64, 20.058], [7.652, 1.515, 15.48], [4.461, 2.602, 22.432], [1.735, 9.6, 22.23], [9.384, 4.35, 24.24], [5.57, 0.849, 22.714], [5.724, 4.455, 20.652], [2.56, 7.797, 17.415], [1.692, 4.352, 24.194], [8.276, 3.74, 20.113], [9.709, 6.102, 22.43], [5.422, 2.453, 14.402], [1.282, 1.667, 13.654], [4.958, 4.55, 13.428], [8.285, 5.227, 13.255], [4.542, 6.159, 19.602], [1.992, 9.793, 17.999], [9.444, 6.834, 17.071], [8.303, 0.779, 13.079], [0.696, 8.257, 16.286], [2.836, 10.002, 13.4], [7.706, 0.863, 17.468], [7.524, 9.604, 16.574], [3.726, 1.288, 17.582], [7.386, 9.09, 19.536], [9.7, 1.513, 17.262], [5.743, 4.899, 16.73], [5.271, 7.742, 20.574], [5.903, 8.026, 14.206], [6.963, 6.914, 16.44], [1.591, 2.368, 18.823], [6.066, 9.959, 12.465]]}, "notes_on_the_results": {"known_limit": "Where our DFT code holds a lanthanide's 4f shell in the core, it uses pslibrary's PAW files with an added f projector. That projector was set by agreement with VASP, so a repeat in VASP isn't wholly independent. "}, "run_times": ["melt and quench of 2 cells with the learned potential PET-MAD, 64 runs (165 atoms): 2,199 to 6,314 s each on 4 vCPUs (AMD EPYC, Intel Xeon).", "r²SCAN relaxation in our DFT code, 126 runs (165 atoms): 157 to 1,215 s each on 16 vCPUs (AMD EPYC, Intel Xeon).", "HSE06 single point in our DFT code, 4 runs (165 atoms): 413 to 1,012 s each on 16 vCPUs (AMD EPYC, Intel Xeon)."]}